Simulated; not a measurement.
{"formula": "Ni2GaS3", "space_group": "Cc", "property": "magnetic ground state among collinear orders", "method": {"name": "r²SCAN", "program": "dft", "known_error": "On metals of V to Ni other than oxides and halides in our tests, it told rightly whether a magnet has a net moment or is an antiferromagnet in 82 of 96, made strong magnets' net moments 14% too large on average, and gave moments to 13 of 22 that have no magnetic order. Its competing phases and elements may have used one too. Put on one zero, their energies agreed within 0.13 meV per atom in nine of ten, but about one magnetic run in fifty ended in another state."}, "notes": ["The moments are spins alone, and a site's is that within a sphere whose radius is about 0.4 of its atom's shortest bond.", "A label such as Ni1 counts that element's sites, in the structure's order.", "r²SCAN can give a metal moments that are too large, or that the real one lacks, and can choose the wrong order."], "caution": "Some of these results are doubtful; see the notes after them.", "values": {"magnetic_order": "antiferromagnetic", "kind_of_order_is_decided_in_this_method": true, "net_moment_μB_per_formula_unit": 0.0, "site_moments_μB": {"Ni1": [1.0, -1.0], "Ni2": [1.03, -1.03], "S1": [0.07, -0.07], "S2": [0.07, -0.07]}, "list_of_orders": [{"order": "parallel spins", "energy_meV_per_magnetic_atom": 0}, {"order": "spins opposed in none of the Ni1–Ni2 pairs at 3.45 Å, none at 3.49 Å and all of the Ni2–Ni2 pairs at 3.70 Å", "energy_meV_per_magnetic_atom": 0.9}, {"order": "the ground state's order (spins opposed in all of the Ni1–Ni2 pairs at 3.45 Å, none at 3.49 Å and all of the Ni2–Ni2 pairs at 3.70 Å)", "energy_meV_per_magnetic_atom": 2.2}]}, "structure": {"cell": {"a": 6.444, "b": 11.017, "c": 6.396, "beta": 110.64}, "sites": [["Ni", "4a", 0.0186, 0.0814, 0.035], ["Ni", "4a", 0, 0.2407, 0.5], ["Ga", "4a", 0.024, 0.4131, 0.0195], ["S", "4a", 0.3941, 0.0878, 0.1319], ["S", "4a", 0.374, 0.2519, 0.6261], ["S", "4a", 0.4006, 0.4166, 0.1614]], "relaxed_in": "r²SCAN", "starting_structure": "a calculated one from the Open Quantum Materials Database"}, "ground_state": {"method": "r²SCAN", "program": "dft", "energy_above_hull_meV_per_atom": 48}, "notes_on_the_results": {"notes": ["By their coarse meshes of k-points, the list's energies can be several meV off.", "Spins are opposed in all of the Ni1–Ni2 pairs at 3.49 Å and in none at 3.55 Å. The spins form alternating (001) layers, 3.0 Å apart.", "This is the lowest state found from 14 collinear starts. The list's distances and energies, per Ni, are from rougher runs with fewer k-points, on the structure relaxed from parallel spins. With the two compared states relaxed and with the full k-points, this state lies 4.7 meV per Ni below parallel spins. The list leaves out further states, from +19.1 up.", "The ground state's bands, in r²SCAN, touch or overlap only slightly, and that functional can close a real gap."]}}